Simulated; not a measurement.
{"formula": "SrNiF5", "space_group": "P2_1/c", "property": "band gap", "method": {"name": "HSE06, without phonons or spin–orbit coupling", "program": "dft", "known_error": "In our tests on 44 magnetic insulators of 3d metals, HSE06 missed the measured gap, mostly an edge of absorption, by 0.7 eV on average, and was usually too wide."}, "notes": ["HSE06's band edges were sought on its k-mesh, at points where the ground state's bands lie at or near their edges, and where its own levels pointed to a narrower gap. So a place that symmetry doesn't fix is usually taken from those bands, and is only rough.", "Excitations within a partly filled d shell can absorb light far below this gap.", "Coordinates of k are in the reciprocal axes of the conventional cell.", "The remaining notes are on the crystal's structure and ground state.", "r²SCAN+U can choose the wrong magnetic order, or give one to a crystal that really has none."], "caution": "The crystal's structure or ground state is in some doubt; see the notes after the results.", "structure": {"cell": {"a": 5.343, "b": 8.658, "c": 8.306, "beta": 111.93}, "sites": [["Sr", "4e", 0.0428, -0.0196, 0.2671], ["Ni", "4e", 0.3536, 0.2461, 0.5855], ["F", "4e", 0.007, 0.1816, 0.4965], ["F", "4e", 0.2488, 0.0552, 0.0457], ["F", "4e", 0.2944, 0.7071, 0.3326], ["F", "4e", 0.3034, 0.2397, 0.321], ["F", "4e", 0.5643, 0.5467, 0.873]], "relaxed_in": "r²SCAN+U (U = 2.4 eV on Ni)", "starting_structure": "a guess, made by putting other elements into a known structure and scaling its cell"}, "values": {"band_gap_eV": 3.95, "gap_type": "indirect, but nearly direct", "valence_top_at": "zone-boundary point k = (0.5, 0, −0.5)", "conduction_bottom_at": "zone-boundary point k = (0, 0, 0.5)", "least_direct_gap_eV": 3.97, "least_direct_gap_at": "near k = (0.32, 0.01, −0.47)", "sizes_of_the_largest_moments_within_atomic_spheres_μB": {"Ni": 0.86}}, "ground_state": {"method": "r²SCAN+U", "program": "dft", "energy_above_hull_meV_per_atom": 15, "band_gap_eV": 2.14, "magnetic_order": "antiferromagnetic"}, "notes_on_the_results": {"notes": ["The remaining notes are on the crystal's structure and ground state.", "The crystal's relaxation moved far from the starting structure.", "The crystal lies 15 meV per atom above another structure of this formula, one built by analogy with a form of BaMnF₅, in space group P2_12_12_1."]}, "run_times": {"this_property": ["HSE06 single point with band energies (28 atoms, 24 k-points, bands at 10 k-points, spin-polarised): 4.0 min on 16 vCPUs (Intel Xeon)."]}}